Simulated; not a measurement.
{"formula": "TiNi14Ga", "space_group": "P4/mmm", "property": "plasma frequency and Fermi velocity", "method": {"name": "r²SCAN", "program": "The DFT code and BoltzTraP2 26.3.1", "known_error": "In our tests on 28 metals, its plasma frequencies missed the measured ones by 13% in the median and were mostly too high, most of all in the magnets Fe and FeSn, at 1.7 and 2.6 times the measured."}, "notes": ["BoltzTraP2 interpolated the bands from 735 irreducible k-points. The sums over the Fermi surface are at 300 K, without spin–orbit coupling. The plasma frequency is Drude's, unscreened. All electrons are taken to have one mean free path λ, which isn't calculated. Correlations that make electrons heavier are left out.", "These are the figures of the magnetic order that is given, and can change much with that order.", "The remaining notes are on the crystal's structure and ground state.", "r²SCAN can give a metal moments that are too large, or that the real one lacks, and can choose the wrong order."], "structure": {"cell": {"a": 4.973, "c": 7.052}, "sites": [["Ti", "1a", 0, 0, 0], ["Ni", "1b", 0, 0, 0.5], ["Ni", "1d", 0.5, 0.5, 0.5], ["Ni", "2e", 0, 0.5, 0.5], ["Ni", "2f", 0, 0.5, 0], ["Ni", "8r", 0.2503, 0.2503, 0.2565], ["Ga", "1c", 0.5, 0.5, 0]], "relaxed_in": "r²SCAN", "starting_structure": "a calculated one from the Alexandria database"}, "values": {"plasma_frequency_eV": 3.36, "rms_fermi_velocity_1e5_m_per_s": 2.11, "resistivity_times_mean_free_path_1e-16_ohm_m2": 12.9, "lowest_plasma_frequency_eV": 2.84, "highest_plasma_frequency_eV": 3.59, "resistivity_times_mean_free_path_along_best_axis_1e-16_ohm_m2": 12.0, "resistivity_times_mean_free_path_along_worst_axis_1e-16_ohm_m2": 15.1, "spin_polarisation_of_current_percent": 46}, "ground_state": {"method": "r²SCAN", "program": "dft", "energy_above_hull_meV_per_atom": 45, "magnetic_order": "ferromagnetic"}, "notes_on_the_results": {"notes": ["The plasma frequency is 3.59 eV in the ab plane and 2.84 along c, with a root mean square of 3.36.", "The resistivity times λ is 12.0 × 10⁻¹⁶ Ω m² in the ab plane and 15.1 along c, with a harmonic mean of 12.9.", "The mean plasma frequency is 2.87 eV for the majority spin and 1.74 eV for the minority spin, which add in squares. In these sums the two spins have 0.14 and 0.92 states per eV and atom, with root-mean-square velocities of 4.99 and 1.17 × 10⁵ m/s. With one relaxation time, the current's spin polarisation is 46%, in favour of the majority spin."]}, "run_times": {"this_property": ["r²SCAN single point with band energies, 12 runs (16 atoms, 1,176 k-points, spin-polarised): from 38 s (bands at 160 k-points) to 2.2 min (bands at 245 k-points) on 16 vCPUs, summing to 16 min.", "BoltzTraP2, band interpolation and Boltzmann transport, 4 runs (16 atoms, 24 bands): from 8 s (126 irreducible k-points) to 19 s (735 irreducible k-points) on 4 vCPUs (AMD EPYC), summing to 49 s.", "Together these used 4.4 vCPU-hours."]}}